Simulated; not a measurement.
{"subject": "Segregation of Ru to the coincidence interface of Cu(111) with O-terminated α-Al2O3(0001)", "series": ["Guests at the coincidence interface of Cu(111) with O-terminated α-Al2O3(0001), in which the guest changes", "Ru at the interfaces of Cu (fcc), in which the other material or the faces that meet changes"], "method": "Plane-wave PAW r²SCAN, at a cutoff of 540 eV, with no spin–orbit coupling, zero-point energy or entropy. The periodic cell has 182 sites and one guest for every 0.72 nm² of the interface, 9.1 Å from its images. Its size is fixed, and its second interface, whose atoms are held, is 13.9 Å away across the Cu. The learned potential PET-MAD proposed forms at the interface from 24 starts. r²SCAN relaxed 8 of those forms, mostly the likeliest to be lowest. The perfect crystal, in a cell of 108 sites, was searched likewise. The starts had the guest both on sites and in holes, and an atom that it replaces goes to the perfect crystal. A guest beside a vacancy wasn't tried, and a large one may lie lower there. Nor was it tried on the sites of the Al2O3 or inside that, where it may lie lower. Relaxations ran to 0.015 eV/Å, looser than the program's default, on 6 k-points with a Gaussian smearing of 0.25 eV. Each energy is a single point on 36 k-points, at a smearing of 0.15 eV, with a search for lower electronic states, extrapolated to no smearing. In those the program solves a few k-points and interpolates to the rest, which isn't its default, and the search's trials take a coarser mesh. The other cells' meshes are about as dense. The other methods are such single points on r²SCAN's lowest structures, scaled to their own volume of Cu: PBEsol (510 eV, lengths × 0.9964) and RPBE (510 eV, lengths × 1.0269). Neighbours are an element's atoms up to 1.25 times as far as its nearest. A segregation energy is a form's energy less that of the guest's lowest form in the perfect crystal, so a negative one means that the interface binds it. Whether the guest would dissolve or precipitate isn't tested.", "known_errors": "In our tests on 6 cases at interfaces, twice the area moved the lowest segregation energy by 0.04 eV on average (8% of the mean size, and at most 0.11 eV), and the change in the work of separation by 0.07 eV on average (8% of the mean size, and at most 0.18 eV). Harder searches on other potentials found a form over 0.05 eV lower, in the bulk or at the interface, in none of 20 random cases, and on the faces in 4 of 20. None of those tests had a compound wire or SiO2. ", "lab_check": "Too few measurements could be compared to pass or fail our segregation energies at interfaces. Against the only one, a loosely measured enthalpy at Al's interface with Al₂O₃, r²SCAN bound the guest too weakly, by 57% of the measured size.", "clean_interface": {"method": "r²SCAN", "surface_cells_of_wire_and_partner": [13, 4], "angle_between_their_shortest_lattice_vectors_deg": 13.9, "wire_strain_percent": 0, "partner_principal_strains_percent": [-4.2, -4.2], "wire_thickness_A": 13.9, "partner_thickness_A": 10.4, "wire_atoms_in_a_full_layer": 13, "wire_atoms_added_at_the_interface": -1, "wires_outer_layers": [{"atoms": 12, "spacing_from_the_partners_first_layer_A": 1.38}], "pairs_across_the_interface": {"Cu-Al": {"shortest_A": 2.83, "within_3.04_A": {"pairs_per_nm2": 25.0, "mean_A": 2.91}}, "Cu-O": {"shortest_A": 1.97, "within_2.38_A": {"pairs_per_nm2": 50.0, "mean_A": 2.06}}}, "parted_face": "The faces keep the interface's own arrangement or number of atoms, so they aren't both perfect.", "work_of_adhesion_against_a_perfect_face_J_m2": 4.87, "work_of_parting_one_layer_within_the_wire_J_m2": 3.16, "bonds_that_the_partners_bare_face_formed_A": {"O-O": [1.38, 1.47, 1.48, 1.5, 1.55, 1.55]}, "found_by": "learned potentials' searches over translations and the number of the wire's atoms, with the lowest forms relaxed in r²SCAN. The orientation and termination were chosen, and the interface was kept sharp."}, "doubts": ["Some of these results are doubtful; see the notes after them."], "in_the_perfect_crystal": [{"form": "in place of Cu", "r²SCAN": {"site_without_the_guest": {"neighbours": "12 Cu at a mean 2.53 Å", "Voronoi_volume_A3": 11.4}, "guest_to_neighbours_A": {"Cu": [2.55, 2.55, 2.56, 2.56, 2.56, 2.56, 2.56, 2.56, 2.56, 2.56, 2.56, 2.56]}, "guest_Voronoi_volume_A3": 11.8, "largest_move_of_the_host_A": 0.03, "guest_Bader_charge_e": -0.25, "guest_Hirshfeld_moment_muB": 0.0}, "PBEsol": {"guest_Hirshfeld_moment_muB": 0.0}, "RPBE": {"guest_Hirshfeld_moment_muB": 0.0}}], "at_the_interface": [{"form": "in place of Cu, 0.7 Å from the plane", "such_places_per_nm2": 4.17, "r²SCAN": {"site_without_the_guest": {"neighbours": "3 O at a mean 2.04 Å and 8 Cu at a mean 2.63 Å", "Voronoi_volume_A3": 10.6}, "guest_to_neighbours_A": {"O": [1.95, 1.95, 2.0], "Cu": [2.41, 2.56, 2.66, 2.71, 2.75, 2.75, 2.83, 2.96]}, "guest_Voronoi_volume_A3": 10.8, "largest_move_of_the_host_A": 0.15, "guest_Bader_charge_e": 0.85, "guest_Hirshfeld_moment_muB": 0.44, "segregation_energy_eV": -0.94}, "PBEsol": {"guest_Hirshfeld_moment_muB": 0.0}, "RPBE": {"guest_Hirshfeld_moment_muB": 0.3}}, {"form": "in place of Cu, 0.7 Å from the plane", "such_places_per_nm2": 4.17, "r²SCAN": {"site_without_the_guest": {"neighbours": "3 O at a mean 2.07 Å and 9 Cu at a mean 2.59 Å", "Voronoi_volume_A3": 10.2}, "guest_to_neighbours_A": {"O": [1.97, 1.98, 1.99], "Cu": [2.49, 2.59, 2.6, 2.62, 2.63, 2.66, 2.78, 2.79, 2.79]}, "guest_Voronoi_volume_A3": 10.3, "largest_move_of_the_host_A": 0.15, "guest_Bader_charge_e": 0.76, "guest_Hirshfeld_moment_muB": 0.33, "segregation_energy_eV": -0.89}}, {"form": "in place of Cu, 0.7 Å from the plane (the tightest site)", "such_places_per_nm2": 4.17, "r²SCAN": {"site_without_the_guest": {"neighbours": "3 O at a mean 2.05 Å and 9 Cu at a mean 2.61 Å", "Voronoi_volume_A3": 10.1}, "guest_to_neighbours_A": {"O": [1.94, 1.97, 2.0], "Cu": [2.53, 2.58, 2.65, 2.65, 2.65, 2.69, 2.72, 2.75, 2.86]}, "guest_Voronoi_volume_A3": 10.4, "largest_move_of_the_host_A": 0.23, "guest_Bader_charge_e": 0.83, "guest_Hirshfeld_moment_muB": 0.55, "segregation_energy_eV": -0.84}}, {"form": "in place of Cu, 0.7 Å from the plane", "such_places_per_nm2": 4.17, "r²SCAN": {"site_without_the_guest": {"neighbours": "3 O at a mean 2.08 Å and 8 Cu at a mean 2.59 Å", "Voronoi_volume_A3": 10.4}, "guest_to_neighbours_A": {"O": [1.94, 1.96, 2.01], "Cu": [2.44, 2.59, 2.64, 2.66, 2.68, 2.73, 2.74, 2.84]}, "guest_Voronoi_volume_A3": 10.5, "largest_move_of_the_host_A": 0.26, "guest_Bader_charge_e": 0.81, "guest_Hirshfeld_moment_muB": 0.45, "segregation_energy_eV": -0.82}}, {"form": "near a site of Cu, whose atom it has pushed into a hole, 0.2 Å from the plane", "such_places_per_nm2": 4.17, "r²SCAN": {"site_without_the_guest": {"neighbours": "3 O at a mean 2.07 Å and 9 Cu at a mean 2.59 Å", "Voronoi_volume_A3": 10.2}, "guest_off_that_site_A": 1.15, "guest_to_neighbours_A": {"O": [1.84, 1.87, 2.08, 2.16]}, "guest_Voronoi_volume_A3": 10.1, "largest_move_of_the_host_but_for_the_pushed_atom_A": 1.31, "guest_Bader_charge_e": 1.12, "guest_Hirshfeld_moment_muB": 0.4, "segregation_energy_eV": -0.12}}, {"form": "in place of Cu, 2.8 Å from the plane", "such_places_per_nm2": 4.17, "r²SCAN": {"site_without_the_guest": {"neighbours": "11 Cu at a mean 2.53 Å", "Voronoi_volume_A3": 11.7}, "guest_to_neighbours_A": {"Cu": [2.45, 2.47, 2.51, 2.55, 2.57, 2.59, 2.6, 2.6, 2.61, 2.62, 2.64, 2.94]}, "guest_Voronoi_volume_A3": 12.2, "largest_move_of_the_host_A": 0.13, "guest_Bader_charge_e": -0.2, "guest_Hirshfeld_moment_muB": 0.46, "segregation_energy_eV": 0.07}}, {"form": "in place of Cu, 2.9 Å from the plane (the roomiest site)", "such_places_per_nm2": 4.17, "r²SCAN": {"site_without_the_guest": {"neighbours": "10 Cu at a mean 2.50 Å", "Voronoi_volume_A3": 11.8}, "guest_to_neighbours_A": {"Cu": [2.38, 2.49, 2.54, 2.54, 2.55, 2.57, 2.57, 2.59, 2.61, 2.65, 2.92]}, "guest_Voronoi_volume_A3": 12.4, "largest_move_of_the_host_A": 0.14, "guest_Bader_charge_e": -0.14, "guest_Hirshfeld_moment_muB": 1.0, "segregation_energy_eV": 0.13}}], "lowest_form": {"segregation_energy_eV": {"r²SCAN": -0.94, "PBEsol": -0.81, "RPBE": -0.84}, "agreement": "The methods agree on the sign. In r²SCAN, PBEsol and RPBE the interface binds the guest. They span 0.13 eV, or 14% of the largest."}, "cohesion": {"method": "The cell is parted between its two materials by 13 Å of vacuum, with a dipole correction, and relaxed. The change in the work of separation is the guest's energy on the faces less that in its lowest form at the interface (Rice and Wang's measure), so a positive one strengthens it and a negative one embrittles it. This is ideal brittle parting, with no plasticity, and it matters only as far as the guest gathers there. r²SCAN relaxed 7 of the potential's forms on the faces. Some places that would also draw an added Cu atom out of the perfect crystal aren't counted for an added guest. The two materials stay joined at the cell's second interface.", "lab_check": "This sort missed its lab check, of the sign of a guest's effect on adhesion. With the guest in the lowest form that counted on either face, r²SCAN (in some cases r²SCAN+rVV10) had the right sign in 12 of 13 cases where it lowers a measured adhesion, and in 6 of 11 where it raises one (3 of 11 before we found values on oxides' faces unsound, and stopped counting them). With the guest kept on the wire's face those were 9 of 13 and 9 of 11. Most of the measurements are loose, and a bare face can be far more reactive than a real one.", "doubts": ["The bare oxygen-rich face is far more reactive than a real one, and the lowest way of pairing its oxygens wasn't searched for.", "Some of these results are doubtful; see the notes after them."], "with_the_guest_on_the_face_of_the_wire": {"form": "in place of Cu, 2.0 Å beneath the outermost plane of the face of Cu", "r²SCAN": {"site_without_the_guest": {"neighbours": "12 Cu at a mean 2.54 Å", "Voronoi_volume_A3": 11.4}, "guest_to_neighbours_A": {"Cu": [2.42, 2.5, 2.52, 2.53, 2.57, 2.61, 2.62, 2.63, 2.64, 2.65, 2.7, 2.77]}, "guest_Voronoi_volume_A3": 12.3, "largest_move_of_the_host_A": 0.81, "guest_Bader_charge_e": -0.22, "guest_Hirshfeld_moment_muB": 0.04, "change_in_work_function_eV": -0.01, "segregation_energy_eV": 0.04}, "PBEsol": {"guest_Hirshfeld_moment_muB": 0.0}, "RPBE": {"guest_Hirshfeld_moment_muB": 0.0}, "change_in_work_of_separation_eV_per_guest": {"r²SCAN": 0.98, "PBEsol": 0.88, "RPBE": 0.93}, "at_this_coverage": {"r²SCAN": {"J_m2": 0.22, "percent_of_the_clean_work": 4.0}}, "agreement": "The methods agree on the sign. In r²SCAN, PBEsol and RPBE it raises the work of this parting, which may not be the easiest. They span 0.10 eV, or 10% of the largest."}, "with_the_guest_on_the_face_of_the_other_material": "No value is given. That parting may be the easier one.", "notes_on_the_results": {"doubts": ["A form that counts on the faces moves three or more of the host's atoms by over 0.6 Å in this narrow cell, so its energy may depend on the coverage. ", "In r²SCAN and RPBE, on the faces, the cell without the guest is magnetic, which may be an artefact.", "The clean Cu parts more easily within itself, so this isn't where the joint would break, and its own atoms may also gain by staying on the other face.", "So its faces are metastable, and the value of a guest that disturbs them is unsure by up to about 2.3 eV."]}}, "structure": {"about": "The lowest form at the interface, relaxed in r²SCAN, in Å, from the guest outwards. The interface is normal to z.", "cell": [[8.849, 2.19, 0.0], [-6.321, 6.569, 0.0], [-5.057, 1.46, 24.234]], "atoms": "Ru 0.00 0.00 0.00; O 1.32 0.53 1.33; O -0.66 -1.38 1.21; O -1.03 1.06 1.35; Cu -0.38 0.44 -2.34; Cu 2.40 -0.87 -0.11; Cu 0.49 -2.61 -0.13; Cu 1.88 1.96 -0.04; Cu -0.64 2.67 -0.10; Cu -2.58 0.95 -0.01; Cu -2.21 -1.77 -0.03; Al -1.63 -0.32 2.39; Cu 1.02 -1.69 -2.21; Al 0.31 1.55 2.63; Cu 2.22 0.44 -2.11; Cu -1.44 -1.85 -2.24; O 2.07 -2.18 1.33; O 0.66 2.93 1.39; O -3.08 -0.55 1.36; Cu 0.90 2.57 -2.14; O -0.21 0.04 3.56; Cu -2.89 0.24 -2.22; Cu -1.72 2.50 -2.18; Al 2.86 0.77 2.35; O 3.78 -0.35 1.30; Al -0.96 -2.91 2.61; O 0.08 -3.84 1.36; O -2.34 -3.24 1.37; O 2.45 -0.59 3.55; O 1.85 1.79 3.57; O -1.96 -1.69 3.56; O -3.78 1.84 1.34; O 0.57 -2.57 3.55; Cu -0.30 -1.08 -4.31; O -2.59 0.71 3.57; Cu 3.50 -1.83 -2.14; Cu 0.98 1.11 -4.25; O -0.73 2.70 3.57; Cu 3.19 -3.26 -0.08; Cu -0.25 -4.02 -2.15; Cu -4.53 -0.93 -0.09; Al 3.46 -1.77 2.55; Al 0.94 -1.04 4.45; Al -0.34 4.08 2.34; Cu -1.62 1.10 -4.31; Al -4.13 0.43 2.57; Cu 2.24 -1.06 -4.23; Cu 4.90 -1.28 -0.07; Al -1.59 -0.31 4.93; Cu -2.82 -1.12 -4.27; Cu 4.84 0.26 -2.16; Cu -4.16 2.54 -2.14; Cu -0.33 3.26 -4.21; Cu 0.94 -3.26 -4.22; Cu -5.20 1.55 -0.09; Al -2.24 2.25 4.46; O 4.54 -2.77 1.31; Cu 3.52 1.09 -4.20; Cu -1.57 -3.32 -4.23; O -5.54 0.02 1.35; Al 2.84 0.78 4.92; Cu 2.22 3.28 -4.20; Cu -5.38 0.31 -2.14; O 1.33 0.30 5.77; O -3.38 3.33 3.56; O -4.63 -1.05 3.56; O -0.42 -1.39 5.76; Cu -4.12 1.11 -4.22; O -1.25 1.24 5.77; Al -3.49 -2.14 4.45; Al -4.75 2.98 2.33; O 4.99 -1.48 3.56; Cu 3.44 -3.27 -4.22; Al -0.33 4.06 4.92; Cu 0.96 -0.35 -6.31; O 1.92 -2.06 5.77; O -5.14 1.61 3.56; Cu 4.76 -1.12 -4.22; Cu -1.58 -0.35 -6.34; O 0.84 2.99 5.77; Cu -0.30 1.83 -6.31; O -3.10 -0.79 5.76; Cu 6.06 -1.88 -2.12; Cu -0.33 -2.56 -6.32; Al 0.31 1.51 6.65; Cu 2.23 1.84 -6.29; O 4.00 -0.29 5.78; O -2.52 -3.15 5.77; O -1.84 3.59 5.78; O -3.59 1.91 5.77; Cu 2.20 -2.53 -6.28; Cu -2.86 1.85 -6.31; Cu 3.49 -0.34 -6.27; Al 0.93 -1.05 7.12; Al -0.96 -2.87 6.65; Al -4.75 2.97 4.91; Cu -4.10 -0.33 -6.30; Al 3.46 -1.78 6.67; Al -2.22 2.24 7.12; Cu 7.49 -2.16 -0.04; Al -4.12 0.41 6.65; O -0.11 0.15 7.95; Al -6.64 1.14 4.46; O -5.67 0.13 5.77; Al -3.49 -2.14 7.12; Cu 4.74 -2.55 -6.27; O 1.69 1.83 7.98; O -1.92 -1.84 7.95; O 0.44 -2.56 7.98; Cu -0.31 0.38 -8.38; O -0.66 2.56 7.98; O 2.49 -0.75 8.01; O -2.74 0.73 7.95; Cu -5.39 1.84 -6.29; Cu 0.92 -1.82 -8.34; Cu 2.21 0.39 -8.34; Cu 6.00 -0.36 -6.29; Cu -1.60 -1.81 -8.38; Cu 0.97 2.58 -8.38; Cu -2.85 0.41 -8.37; Cu -1.56 2.57 -8.34; O -6.26 2.50 5.77; O -7.81 2.22 3.58; Al -1.59 -0.32 9.00; Cu 3.47 -1.80 -8.30; O -4.55 -0.96 7.98; O -3.26 3.43 8.01; Cu -0.33 -4.01 -8.38; Al 0.29 1.48 9.21; Cu 3.46 2.60 -8.38; Al 2.82 0.79 8.99; O 4.85 -1.44 8.01; Cu 2.20 -3.99 -8.34; O -5.09 1.44 7.98; Cu 4.73 0.41 -8.34; Al -0.97 -2.85 9.21; Al -6.65 1.14 7.11; Al -0.31 4.07 8.99; Cu 7.27 -2.56 -6.29; Al 3.47 -1.78 9.23; Al -4.09 0.40 9.21; O -0.58 -1.40 10.13; O -1.16 1.09 10.13; O 1.40 0.46 10.19; Cu 6.00 -1.81 -8.33; Cu -0.36 -1.09 -10.43; Cu 0.95 1.15 -10.42; Al -4.75 2.94 8.99; O -3.02 -0.66 10.13; Cu -1.55 1.11 -10.43; Cu 2.19 -1.07 -10.34; O 0.64 2.96 10.19; O 2.06 -2.30 10.28; Cu -2.86 -1.02 -10.43; O 3.71 -0.30 10.28; Cu 0.94 -3.28 -10.42; O -2.41 -3.30 10.19; Cu 3.44 1.14 -10.41; O -3.76 1.88 10.19; O -1.70 3.84 10.28; Cu -4.14 1.14 -10.42; O -7.69 2.34 7.98; Cu 2.20 3.32 -10.61; Cu 3.48 -3.26 -10.34; Cu 4.73 -1.04 -10.34; O -5.55 -0.03 10.19; Cu 2.11 -0.89 11.58; Cu -0.33 -1.00 11.89; Cu 0.94 1.21 11.89; Cu -1.63 1.10 11.89; O -6.19 2.67 10.19; Cu -0.39 3.29 11.79; Cu -2.80 -1.07 11.89; Cu -2.95 3.17 11.58; Cu 6.02 -3.23 -10.41; Cu -4.18 1.10 11.89; Cu -3.93 -3.24 11.58; Cu 7.27 -1.08 -10.42; Cu -5.31 -1.09 11.79; Cu -6.65 1.14 11.29; Cu -5.38 3.41 11.79; Cu -7.85 3.29 11.89"}, "notes_on_the_results": {"doubts": ["In r²SCAN and RPBE, at the interface, the cell without the guest is magnetic, which may be an artefact."]}, "run_times": ["relaxations with the learned potential PET-MAD, which propose the guest's sites, 3 runs (108 to 182 atoms): 247 to 1,571 s each on 16 vCPUs (AMD EPYC).", "r²SCAN relaxation, 3 runs (108 to 182 atoms): 102 to 565 s each on 8 vCPUs (AMD EPYC).", "r²SCAN relaxation, 13 runs (108 to 183 atoms): 216 to 3,790 s each on 16 vCPUs (AMD EPYC, AMD EPYC 9755, Intel Xeon, Intel Xeon 6975P-C).", "r²SCAN single point, with a search for lower electronic states, in the DFT code, 3 runs (108 to 182 atoms): 44 to 153 s each on one H200.", "r²SCAN single point, with a search for lower electronic states, in the DFT code (108 atoms): 2,825 s on 16 vCPUs (Intel Xeon).", "PBEsol stresses of the perfect crystal, for its lattice, in the DFT code (1 atoms): 4 s on 16 vCPUs (AMD EPYC).", "PBEsol single point, with a search for lower electronic states, in the DFT code, 4 runs (108 to 182 atoms): 25 to 70 s each on one H100.", "PBEsol single point, with a search for lower electronic states, in the DFT code (108 atoms): 24 s on one H200.", "RPBE stresses of the perfect crystal, for its lattice, in the DFT code (1 atoms): 5 s on 16 vCPUs (AMD EPYC).", "RPBE single point, with a search for lower electronic states, in the DFT code, 4 runs (108 to 182 atoms): 37 to 112 s each on one H100.", "RPBE single point, with a search for lower electronic states, in the DFT code (108 atoms): 30 s on one H200.", "r²SCAN relaxation, 16 runs (182 atoms): 17 to 130 s each on one H100.", "r²SCAN single point, with a search for lower electronic states, in the DFT code, in which at least one calculation stopped for want of memory, 2 runs (182 atoms): 1,201 to 1,398 s each on 16 vCPUs (AMD EPYC).", "r²SCAN single point, with a search for lower electronic states, in the DFT code, 12 runs (182 to 183 atoms): 66 to 220 s each on one H100.", "PBEsol single point, with a search for lower electronic states, in the DFT code (182 atoms): 472 s on 32 vCPUs (AMD EPYC).", "RPBE single point, with a search for lower electronic states, in the DFT code (182 atoms): 505 s on 32 vCPUs (AMD EPYC)."]}